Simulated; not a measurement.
{"formula": "HfPdGa", "space_group": "P-62c", "property": "electric field gradients and quadrupole couplings", "method": {"name": "r²SCAN", "program": "our DFT code", "known_error": "In our tests on 74 crystals, 83 quadrupole couplings of various elements lay typically 10% from the measured ones, and within 25% four times in five, though small ones can be far off."}, "notes": ["The gradients are for atoms at rest. Vzz is the tensor's principal value of largest size. A coupling is the size of eQVzz/h, for the isotope's tabulated quadrupole moment Q (Stone, IAEA, INDC(NDS)-0833, 2021). A site's number counts its element's sites in the structure's order.", "Spin–orbit coupling is left out, which can move the gradients at and beside Hf. In our tests it moved some heavy elements' by next to nothing, and Bi's in Bi₂Se₃ by over half."], "caution": "Some of these results are doubtful; see the notes after them.", "values": {"sites": {"Hf": {"Vzz_1e21_V_per_m2": 11.2, "asymmetry": 0.82, "isotope": "177Hf", "quadrupole_coupling_size_MHz": 912, "highest_NQR_line_MHz": 181}, "Pd1": {"Vzz_1e21_V_per_m2": 7.04, "asymmetry": 0.0, "isotope": "105Pd", "quadrupole_coupling_size_MHz": 112, "highest_NQR_line_MHz": 33.7}, "Pd2": {"Vzz_1e21_V_per_m2": 3.79, "asymmetry": 0.0, "isotope": "105Pd", "quadrupole_coupling_size_MHz": 60.4, "highest_NQR_line_MHz": 18.1}, "Ga": {"Vzz_1e21_V_per_m2": -3.71, "asymmetry": 0.94, "Vzz_axis": "at 82° to its shortest bond (to Pd)", "isotope": "69Ga", "quadrupole_coupling_size_MHz": 15.4, "highest_NQR_line_MHz": 8.74}}}, "structure": {"cell": {"a": 7.152, "c": 6.922}, "sites": [["Hf", "6h", 0.0216, 0.409, 0.25], ["Pd", "2b", 0, 0, 0.25], ["Pd", "4f", "1/3", "2/3", 0.5318], ["Ga", "6g", 0.7314, 0, 0]], "relaxed_in": "r²SCAN", "starting_structure": "a measured one from the Crystallography Open Database"}, "ground_state": {"method": "r²SCAN", "program": "our DFT code", "energy_above_hull_meV_per_atom": 5, "magnetic_order": "none"}, "notes_on_the_results": {"notes": ["By Löwdin's projections, Ga's p orbital along the axis of Vzz holds 0.94 electrons, and the two across it 0.81 each on average. These counts move charge from anions to cations, so they compare only between sites with like neighbours, and to about 0.03 electron. In our tests an imbalance of under 0.2 electron followed the gradient poorly.", "The gradient at Pd1 and Pd2 is what is left of large parts that cancel. In our repeats of gradients over 0.3 × 10²¹ V/m² that passed our other checks, our DFT code's and VASP's sizes differed by over a quarter at 3 of 36 sites of Pd and 12 of 55 of Pt.", "At Hf, Pd1 and Pd2, a coarser mesh of k-points may change the gradient by up to a quarter, or by 0.04 × 10²¹ V/m² where it is small.", "Where the asymmetry is near 1, Vzz's sign and axis say little.", "The remaining notes are on the crystal's structure and ground state.", "The crystal lies 5 meV per atom above another structure of this formula, one built by analogy with a form of HfPdGe, in space group P2_1/m."]}, "run_times": {"this_property": ["Our DFT code, r²SCAN single point with electric field gradients (18 atoms, 9×9×9 k-mesh): 40 s on 16 vCPUs (AMD EPYC).", "Our DFT code, r²SCAN single point with electric field gradients (18 atoms, 7×7×7 k-mesh): 73 s on 4 vCPUs (AMD EPYC).", "Our DFT code, r²SCAN single point (18 atoms, 7×7×7 k-mesh): 84 s on 4 vCPUs (AMD EPYC).", "Together these used 21 vCPU-minutes."]}}